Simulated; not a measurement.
{"formula": "POCl2F", "space_group": "P2_1/c", "property": "band gap under pressure", "method": {"name": "r²SCAN+rVV10, from cells of slightly less and more volume with the shape and atoms relaxed, at 0 K", "program": "dft", "known_error": "In our tests of r²SCAN on nine mostly stiff crystals without moments, the gap's dE/d ln V was on average 1.0 eV from the measured one and its dE/dP 7 meV per GPa, though a soft crystal's error per GPa can be many times that."}, "notes": ["Its molecules, chains or layers are only weakly bound to one another, so the modulus, and any slope per GPa, is rough.", "The remaining notes are on the crystal's structure and ground state.", "In a crystal of molecules, the gap in r²SCAN+rVV10 was typically 35 to 45% narrower than by G₀W₀ in our tests."], "caution": "Some of these results are doubtful; see the notes after them.", "structure": {"cell": {"a": 9.22, "b": 5.54, "c": 8.951, "beta": 115.46}, "sites": [["P", "4e", 0.2214, 0.1399, 0.0564], ["O", "4e", 0.2075, 0.0389, 0.1998], ["Cl", "4e", 0.1997, 0.5975, 0.3833], ["Cl", "4e", 0.4245, 0.1823, 0.608], ["F", "4e", 0.0931, 0.1688, 0.463]], "relaxed_in": "r²SCAN+rVV10", "starting_structure": "a calculated one from the Materials Project"}, "values": {"gap_slope_with_pressure_meV_per_GPa": 38.5, "gap_slope_with_log_volume_eV": -0.4, "least_direct_gap_slope_with_log_volume_eV": -0.57, "hydrostatic_bulk_modulus_GPa": 10.5}, "ground_state": {"method": "r²SCAN+rVV10", "program": "dft", "energy_above_hull_meV_per_atom": 11, "band_gap_eV": 5.79, "magnetic_order": "none"}, "notes_on_the_results": {"notes": ["With 2% less and more volume (steps of 0.02 in ln V), and the shape and atoms relaxed, the pressure changes by +0.23 and −0.20 GPa, which is a bulk modulus of 10.5 GPa. Each 1% of volume changes a by 0.40%, b by 0.22% and c by 0.37%, and the angles too.", "The r²SCAN+rVV10 gap changes by +9 meV when squeezed and by −7 meV when stretched, so dE/d ln V is −0.40 eV and dE/dP is 38.5 meV per GPa.", "The least direct gap changes by +12 meV when squeezed and by −10 meV when stretched, so its dE/d ln V is −0.57 eV and its dE/dP is 54.0 meV per GPa.", "A slope of under 1 eV in the volume is within the method's error, so even its sign is unsure."]}, "run_times": {"this_property": ["r²SCAN+rVV10 relaxation in a fixed cell, 9 runs (20 atoms, 96 k-points): from 20 s (1 step) to 67 s (8 steps) on 16 vCPUs (Intel Xeon), summing to 4.9 min.", "r²SCAN+rVV10 single point with band energies, 3 runs (20 atoms, 24 k-points, bands at 36 k-points): 7 to 11 s each on 16 vCPUs (Intel Xeon), summing to 29 s.", "Together these used 87 vCPU-minutes."]}}